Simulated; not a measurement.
{"property": "core-level binding energies and their shifts (XPS)", "surface": "Si₀.₅Ge₀.₅(100), with OH on each dimer's Si and H on its Ge, on alternate sides of the row", "species": "ZnEt2 (diethylzinc), after a reaction on the surface. It is split into C2H5Zn (bonded to the surface's Ge and O) and C2H5 (bonded to the surface's Si). Within the adsorbate 1 Zn–C bond opened. Within the slab 1 Ge–Si bond opened.", "structure_from": "r²SCAN+rVV10 in our DFT code relaxed it, after a search with a learned potential. That search was for the whole adsorbate and met this product on the way, so other products may lie lower, and the barrier to it wasn't calculated. In that functional it lies at -1.40 eV from the clean slab and the free adsorbate.", "series": ["Core levels of the products of the adsorption of ZnEt2 on Si₀.₅Ge₀.₅(100), changing how the surface is ended"], "slab": "The slab was cut from the bulk crystal, with 7 atomic layers and an H-capped back. The lowest 2 layers and their H are held. The best arrangements from annealing with the learned potential PET-MAD-S were at most 0.01 eV lower in DFT. Here its cell has 28 Si, 28 Ge, 34 H, 4 O, Zn and 4 C in all, on 1.22 nm², which makes 0.82 of the added species per nm². The alloy is one random arrangement, with each layer half Ge and every dimer Si–Ge, whereas Ge gathers at a real face.", "definition": "A binding energy is the energy that takes one electron out of that atom's core shell, with the other electrons relaxed and the nuclei held, as in the main line of an X-ray photoelectron spectrum (XPS). It counts from the clean face's vacuum level, with the substrate's own lines held where they are on the clean face, as spectra are aligned in practice. A measured spectrum counts from the sample's Fermi level, and so lies several eV lower, so it's the distances between the lines here, the substrate's included, that compare with one. A shift is this line less the other, so that a positive one is a higher binding energy. Its initial-state part is the change in the depth of the shell's Kohn–Sham level without a hole, and its final-state part is the rest, which is negative where the hole is better screened. Satellites, multiplets and vibrations are left out.", "method": "Plane-wave PAW DFT in VASP 6.6.1, in r²SCAN, HSE06 and PBEsol, all on that one structure, with a cutoff of 450 eV, real-space projectors, Gaussian smearing of 0.05 eV, a shifted 2×2 mesh, and the Coulomb kernel cut off across the vacuum. The PAW files are Si_GW, Ge_d, H, O, Zn and C. Each energy is the difference of two self-consistent total energies, with and without the hole (ΔSCF). The hole is spherical and has no spin, and the rest of the core is frozen. The runs have no spin. The electron leaves the slab. Our own classical correction turns the thin slab, with a hole in every cell, into a thick solid with one hole. It treats the hole as a charge in a layered dielectric (after Komsa and Pasquarello, Phys. Rev. Lett. 110, 095505, 2013), whose permittivity is the slab's own answer to a field in r²SCAN. With a hole the bands' fillings are held, with few or no empty bands, so VASP's warnings of too few bands and of their order are expected. The energy is minimised until a step gains under 3 meV, or for at most 16 steps (twice, if those still gain over 30), in PBEsol from the ground state's orbitals, and then in each other functional from the last one's. That aims at the state which grows out of the ground state, though where the hole pulls an empty level down, electrons can drift into it. Ge's 3d shell is in the valence, so a hole in its 3p shell stands in for one in 3d. HSE06 took one point of that mesh, plus r²SCAN's change from there to the whole mesh. Charges are Bader's, from critic2, and count the hole's own. They're only a rough guide to a shift, since a hole makes its atom's basin swell, and the border between two atoms of one element moves easily. So a species' gain of Bader electrons overstates what the hole draws from the slab, most of all where its atom is bonded to the surface. A bond here is a distance within about 0.4 Å of the sum of two covalent radii.", "scale": "The calculation gives only differences, so each functional is made to match one measured line of each element, which no shift depends on: Zn 2p3/2 at 1021.8 eV from the Fermi level in zinc (as given by the X-Ray Data Booklet), with HSE06 made to match r²SCAN on ZnMe2 gas instead; C 1s at 290.84 eV in CH4 gas (as given by Wang and Chong, 2025); Si 2p3/2 at 107.1 eV in SiH4 gas (our estimate from the 107.3 eV that Ozaki et al., 2016 give for Si 2p, which we take for the doublet's centre); Ge 3d5/2 at 36.85 eV in GeH4 gas (our estimate from the unresolved doublet's 36.9 eV in Perry and Jolly, 1973, on a later calibration); O 1s at 539.9 eV in H2O gas (as given by Ozaki et al., 2016). ", "known_errors": "Our lab check was on bare and ended faces of Si, Ge, diamond and SiC, small organic molecules on Si and Ge, and bare III–V faces. r²SCAN missed 31 measured shifts between two lines of one element in one sample by 0.12 eV on average, or 25% of their mean size (HSE06 by 0.12 eV and PBEsol by 0.14 eV), and by 0.6 at most, and had the right sign in 24 of the 25 of 0.2 eV or more. It missed 6 distances between lines of unlike elements by 0.17 eV on average, or 0.06% (HSE06 by 0.16 eV and PBEsol by 0.24 eV), and by 0.3 at most. In a change of those from one species or surface to another it missed by 0.23 eV, or 25% of the changes' mean size. That met our own marks. It had no case like this one, with such a species on this sort of substrate, so these values' errors may be larger. The scale of Zn is set in a metallic crystal, and carries over to other materials less well. On such scales r²SCAN's binding energies of gases were off from measurements by -0.1 to +0.1 eV for Sn, -1.2 to -0.3 eV for Ti, -1.1 to -0.3 eV for Cr, +0.3 to +0.4 eV for Fe and +0.2 to +0.9 eV for Co (at most 0.3%), and no other element was tested. A distance between such a line and another element's has that error too, and shifts between like compounds should be surer. On the molecules by which we chose the PAW files, r²SCAN's shifts differed on average from those of all-electron PySCF, whose whole core relaxes, by 0.14 eV for Zn (6%; 3 molecules; 0.29 eV in the final-state part alone), 0.05 eV for C (1%; 10 molecules; 0.03 eV in the final-state part alone), 0.18 eV for Si (7%; 6 molecules; 0.11 eV in the final-state part alone), 0.04 eV for Ge (1%; 5 molecules; 0.10 eV in the final-state part alone) and 0.03 eV for O (2%; 8 molecules; 0.05 eV in the final-state part alone). In tests on a few insulators and semiconductors, a line moved by 0.03 eV on average and 0.16 at most with the holes twice as far apart, at the same coverage (21 holes, in PBEsol); by 0.03 eV on average and 0.10 at most with a thicker slab (9 holes, in PBEsol); by 0.01 eV on average and 0.08 at most with a finer k-mesh (15 holes, in PBEsol); by 0.03 eV on average and 0.13 at most with a cutoff of 600 eV and exact projectors (9 holes, in r²SCAN). Between our thin slabs of one compound, the distance of the substrate's own lines from each other varies by up to about 0.4 eV (0.7 in SrTiO₃). No shift of a surface species from a free molecule was checked against measurements, and such a one also has the error of the face's vacuum level. The lines are for this coverage, and include the field of the species in the other cells. In three PBEsol tests outside metals, a quarter of the coverage moved a line by 0.14 to 0.37 eV, or 14 to 27% of the species' change to the vacuum level. A line also depends on its structure: bonds 0.02 Å shorter moved one molecule's Hf 4f by 0.22 eV.", "substrate": {"about": "Its own lines are of a hole on one atom near the clean slab's middle, which is only 6 Å under its outermost atoms, moved by their initial-state shifts to the mean of that element's atoms there.", "binding_energy_eV": {"Si 2p3/2": {"r²SCAN": 103.64, "HSE06": 103.74, "PBEsol": 103.76}, "Ge 3d5/2": {"r²SCAN": 33.32, "HSE06": 33.42, "PBEsol": 33.37}}, "standard_deviation_of_those_atoms'_levels_in_r²SCAN_eV": {"Si": 0.15, "Ge": 0.1}, "electronic_permittivity_in_the_slab's_middle_in_r²SCAN": 12.6, "change_of_the_vacuum_level_from_the_clean_face's_in_r²SCAN_eV": -0.16}, "lines": [{"line": "Zn 2p3/2", "atom": "Zn1", "which_is": "Zn in C2H5Zn, bonded to C, and to O and Ge of the surface", "atoms_like_it_with_itself": 1, "bond_lengths_ang": {"C": [1.95], "surface O": [2.22], "surface Ge": [2.34]}, "height_over_the_clean_face's_outermost_heavy_atom_ang": 0.7, "binding_energy_eV": {"r²SCAN": 1026.44, "HSE06": 1026.48, "PBEsol": 1026.34}, "shifts": [{"from": "free ZnEt2's Zn bonded to 2 C", "eV": {"r²SCAN": -1.98, "HSE06": -1.92, "PBEsol": -2.03}, "initial-state_part_in_r²SCAN_eV": -0.06, "final-state_part_in_r²SCAN_eV": -1.92}], "in_r²SCAN": {"bader_charge_without_and_with_the_hole_e": [0.68, 1.07], "species'_gain_of_bader_electrons_with_the_hole": 0.43, "correction_for_the_hole's_images_already_included_eV": 2.77}}, {"line": "C 1s", "atom": "C2", "which_is": "C in C2H5, bonded to 2 H and C, and to Si of the surface", "atoms_like_it_with_itself": 1, "bond_lengths_ang": {"H": [1.09, 1.1], "C": [1.53], "surface Si": [1.87]}, "height_over_the_clean_face's_outermost_heavy_atom_ang": -0.3, "binding_energy_eV": {"r²SCAN": 288.42, "HSE06": 288.48, "PBEsol": 288.46}, "shifts": [{"from": "free ZnEt2's C bonded to 2 H, C and Zn", "eV": {"r²SCAN": -1.03, "HSE06": -0.98, "PBEsol": -1.16}, "initial-state_part_in_r²SCAN_eV": 0.68, "final-state_part_in_r²SCAN_eV": -1.71}], "in_r²SCAN": {"bader_charge_without_and_with_the_hole_e": [-0.66, -1.37], "species'_gain_of_bader_electrons_with_the_hole": 0.25, "correction_for_the_hole's_images_already_included_eV": 2.61}}, {"line": "C 1s", "atom": "C3", "which_is": "C in C2H5Zn, bonded to 2 H, C and Zn", "atoms_like_it_with_itself": 1, "bond_lengths_ang": {"H": [1.09, 1.09], "C": [1.53], "Zn": [1.95]}, "height_over_the_clean_face's_outermost_heavy_atom_ang": 2.5, "binding_energy_eV": {"r²SCAN": 288.28, "HSE06": 288.3, "PBEsol": 288.42}, "shifts": [{"from": "free ZnEt2's C bonded to 2 H, C and Zn", "eV": {"r²SCAN": -1.17, "HSE06": -1.17, "PBEsol": -1.19}, "initial-state_part_in_r²SCAN_eV": 0.25, "final-state_part_in_r²SCAN_eV": -1.42}], "in_r²SCAN": {"bader_charge_without_and_with_the_hole_e": [-0.31, -1.14], "species'_gain_of_bader_electrons_with_the_hole": 0.36, "correction_for_the_hole's_images_already_included_eV": 3.16}}, {"line": "C 1s", "atom": "C4", "which_is": "C in C2H5, bonded to 3 H and C", "atoms_like_it_with_itself": 1, "bond_lengths_ang": {"H": [1.09, 1.09, 1.09], "C": [1.53]}, "height_over_the_clean_face's_outermost_heavy_atom_ang": 0.5, "binding_energy_eV": {"r²SCAN": 289.06, "HSE06": 289.09, "PBEsol": 289.02}, "shifts": [{"from": "free ZnEt2's C bonded to 3 H and C", "eV": {"r²SCAN": -1.31, "HSE06": -1.29, "PBEsol": -1.39}, "initial-state_part_in_r²SCAN_eV": 0.44, "final-state_part_in_r²SCAN_eV": -1.75}], "in_r²SCAN": {"bader_charge_without_and_with_the_hole_e": [0.04, -1.1], "species'_gain_of_bader_electrons_with_the_hole": 0.16, "correction_for_the_hole's_images_already_included_eV": 2.75}}, {"line": "C 1s", "atom": "C5", "which_is": "C in C2H5Zn, bonded to 3 H and C", "atoms_like_it_with_itself": 1, "bond_lengths_ang": {"H": [1.09, 1.09, 1.1], "C": [1.53]}, "height_over_the_clean_face's_outermost_heavy_atom_ang": 2.9, "binding_energy_eV": {"r²SCAN": 289.58, "HSE06": 289.6, "PBEsol": 289.59}, "shifts": [{"from": "free ZnEt2's C bonded to 3 H and C", "eV": {"r²SCAN": -0.79, "HSE06": -0.78, "PBEsol": -0.81}, "initial-state_part_in_r²SCAN_eV": 0.53, "final-state_part_in_r²SCAN_eV": -1.32}], "in_r²SCAN": {"bader_charge_without_and_with_the_hole_e": [0.02, -1.1], "species'_gain_of_bader_electrons_with_the_hole": 0.24, "correction_for_the_hole's_images_already_included_eV": 3.25}}, {"line": "Si 2p3/2", "atom": "Si6", "which_is": "surface Si bonded to O, Si and Ge, and to C of the species", "atoms_like_it_with_itself": 1, "bond_lengths_ang": {"O": [1.71], "Si": [2.36], "Ge": [2.41], "species C": [1.87]}, "height_over_the_clean_face's_outermost_heavy_atom_ang": -1.4, "binding_energy_eV": {"r²SCAN": 104.79, "HSE06": 104.89, "PBEsol": 104.77}, "shifts": [{"from": "the substrate's own line", "eV": {"r²SCAN": 1.16, "HSE06": 1.15, "PBEsol": 1.01}, "initial-state_part_in_r²SCAN_eV": 0.59, "final-state_part_in_r²SCAN_eV": 0.57}], "in_r²SCAN": {"bader_charge_without_and_with_the_hole_e": [1.56, 0.64], "correction_for_the_hole's_images_already_included_eV": 2.46}}, {"line": "Ge 3d5/2", "atom": "Ge7", "which_is": "surface Ge bonded to H and 2 Ge, and to Zn of the species", "atoms_like_it_with_itself": 1, "bond_lengths_ang": {"H": [1.55], "Ge": [2.44, 2.45], "species Zn": [2.34]}, "height_over_the_clean_face's_outermost_heavy_atom_ang": -1.4, "binding_energy_eV": {"r²SCAN": 33.26, "HSE06": 33.35, "PBEsol": 33.32}, "shifts": [{"from": "the substrate's own line", "eV": {"r²SCAN": -0.06, "HSE06": -0.07, "PBEsol": -0.05}, "initial-state_part_in_r²SCAN_eV": -0.26, "final-state_part_in_r²SCAN_eV": 0.2}], "in_r²SCAN": {"bader_charge_without_and_with_the_hole_e": [0.15, -0.07], "correction_for_the_hole's_images_already_included_eV": 2.47}}, {"line": "O 1s", "atom": "O8", "which_is": "surface O bonded to H and Si, and to Zn of the species", "atoms_like_it_with_itself": 1, "bond_lengths_ang": {"H": [0.97], "Si": [1.71], "species Zn": [2.22]}, "height_over_the_clean_face's_outermost_heavy_atom_ang": -0.1, "binding_energy_eV": {"r²SCAN": 537.11, "HSE06": 537.08, "PBEsol": 537.02}, "in_r²SCAN": {"bader_charge_without_and_with_the_hole_e": [-1.44, -0.9], "correction_for_the_hole's_images_already_included_eV": 2.66}}], "agreement_of_the_functionals": {"shifts_whose_sign_they_agree_on": 6, "shifts_whose_sign_they_disagree_on": 0, "other_shifts_within_0.1_eV_of_zero_in_one_or_more": 1, "their_mean_span": "0.09 eV, or 8% of the shifts' mean size"}, "clean_face's_top_atoms'_binding_energies_in_r²SCAN_eV": ["O bonded to H and Si, 0.0 Å deep: 536.54", "Si bonded to O and 3 Ge, 1.5 Å deep: 104.56", "Ge bonded to H, 2 Ge and Si, 1.5 Å deep: 33.49", "Si bonded to O, Si and 2 Ge, 1.6 Å deep: 104.53", "Si bonded to O, 2 Si and Ge, 1.6 Å deep: 104.51", "Ge bonded to H, 2 Si and Ge, 1.6 Å deep: 33.48", "Ge bonded to H and 3 Si, 1.6 Å deep: 33.52", "Ge bonded to Si and 3 Ge, 2.7 Å deep: 33.27"], "structure": {"about": "In Å, with z along the outward normal. The atoms with lines are numbered, and the rest of the species and the slab's nearest atoms follow.", "cell_ang": [[11.067, 0.0, 0.0], [0.0, 11.067, 0.0], [0.0, 0.0, 25.0]], "atoms": ["Zn1 0.00 0.00 0.00", "C2 -3.75 3.01 -0.99", "C3 0.04 0.56 1.87", "C4 -3.08 4.13 -0.19", "C5 -0.79 1.81 2.19", "Si6 -2.59 1.98 -2.03", "Ge7 0.34 -1.05 -2.07", "O8 -1.63 1.26 -0.81", "H -0.70 2.12 3.24", "H -0.49 2.67 1.59", "H -1.86 1.64 2.03", "H -0.28 -0.27 2.50", "H 1.09 0.74 2.12", "H -2.59 4.85 -0.85", "H -3.80 4.68 0.41", "H -2.31 3.75 0.49", "H -4.30 2.32 -0.34", "H -4.50 3.43 -1.66", "H -1.83 1.70 0.03", "H 1.44 -2.15 -2.09", "H -5.72 5.10 -0.74", "Si -1.25 3.28 -3.47", "Ge -3.96 0.49 -3.34", "Ge -1.33 -2.21 -3.42", "Ge 1.45 0.58 -3.52", "Ge -6.02 5.35 -2.22", "O -2.78 -3.65 -0.68", "H 0.21 4.55 -0.78", "Ge -6.93 3.38 -3.37", "O 2.48 1.83 -0.66", "H 2.72 2.47 0.01", "H 2.42 -2.98 -0.51", "H -2.20 -3.06 -0.19", "Si -4.13 6.18 -3.47", "Si -3.18 -3.15 -2.22", "Ge -5.46 1.89 -4.70", "Ge 0.60 4.20 -2.23"]}, "run_times": ["the ground state of a slab in VASP, in PBEsol and then r²SCAN, with its answer to a field (99 atoms): 990 s on 16 vCPUs (AMD EPYC).", "the ground state of a slab in VASP, in PBEsol and then r²SCAN and then HSE06 (99 atoms): 1,756 s on 16 vCPUs (AMD EPYC).", "a core hole of a slab in VASP, in PBEsol and then r²SCAN, 8 runs (99 atoms): 372 to 964 s each on 16 vCPUs (AMD EPYC, Intel Xeon).", "a core hole of a slab in VASP, in PBEsol and then r²SCAN and then HSE06, 8 runs (99 atoms): 646 to 2,048 s each on 16 vCPUs (AMD EPYC, Intel Xeon)."]}